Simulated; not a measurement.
{"material": "Ca₅Ag₃ on diamond(001)", "family": "contacts to diamond", "design": {"semiconductor": "diamond", "face": "(001)", "contact": "Ca5Ag3", "termination": null}, "name": "Ca₅Ag₃ on diamond(001)", "semiconductor": "diamond", "semiconductor_face": "(001)", "contact": "Ca5Ag3", "contact_structure": "relaxed from COD 1509954", "contact_space_group": "I4/mcm", "spin": "none, so any magnetic order is left out", "terminating_element": null, "segregated_element": null, "method": "Periodic cells of alternating semiconductor and contact, each with two interfaces and its own orientation of the contact, which takes the strain. The learned potential PET-MAD chose each cell's endings and arrangement. Our DFT code then relaxed all but the semiconductor's middle in r²SCAN (PAW, 480 eV). A barrier joins r²SCAN's Fermi level to the bulk's HSE06 band edges through the electrostatic potential in that middle, with spin–orbit coupling in the valence edge. It and the interface energy are means of the cell's two interfaces. The interface energy is against the bulk semiconductor and the strained contact, whose strain energy is the learned potential's, at the chemical potentials given, which are in the middle of any range that is left free, and against the pure element for any added atoms. That with no reservoir has each cell at the potentials that favour it least, of those that the two crystals allow. A relaxation has settled once its forces are under 0.12 eV/Å and the next step promises under 0.03 eV, or once they are under 0.35 eV/Å and two steps have gained under 0.03 eV.", "check_against_measurements": {"summary": "This method failed its comparison with measurements on such contacts. Against published hole barriers of 38 contacts on bare or terminated diamond, it was 0.62 eV off (root mean square), and 0.31 eV too high on average. The difference between two contacts or terminations was 0.66 eV off, which ties with the 0.67 eV of predicting none. Compounds and interface energies are unchecked. That comparison came before terminated faces were made to keep their order, and a rerun of most of those cases was no better. The calculated gap is 5.30 eV, against a measured 5.47 (as quoted by Baumann and Nemanich, Journal of Applied Physics 83, 2072, 1998). So these values are this method's, and aren't known to be a real contact's.", "properties": {}}, "notes": ["with one cell, the barrier is that of the arrangement found, and another search could give a different one", "every interface is clean and at 0 K; the search lets the outer 3 to 4 Å of each crystal mix, which for a reactive metal can take up most or all of the contact, as that may be only 11 Å thick", "the search is short and can miss the lowest arrangement, and the barriers have no image lowering or band bending", "the k-mesh is shifted to leave out the zone's centre, so states at a band's very edge aren't sampled; a negative barrier means that the Fermi level lies in the band, and its size is rough", "VASP supplied the band edges' small steps from the k-mesh to the true extrema, and the spin–orbit shift"], "electron_barrier_eV": 4.31, "hole_barrier_eV": 0.98, "hse06_band_gap_eV": 5.3, "interface_energy_J_per_m2": 3.59, "interface_energy_with_no_reservoir_J_per_m2": 3.78, "values_are": "means over the cells", "cells_without_a_result": 0, "barrier_standard_error_eV": 0.14, "barrier_standard_error_is": "from the 0.14 eV by which such a contact's cells usually scatter", "chemical_potentials_against_the_elements_eV": {"C": 0.0, "Ca": -0.21, "Ag": -0.34}, "cells": [{"contact_face": "(001)", "contact_strains_percent": [-5.0, -5.0], "area_angstrom2": 57.1, "formula": "C174Ag8Ca20", "electron_barrier_eV": 4.31, "hole_barrier_eV": 0.98, "interface_energy_J_per_m2": 3.59, "rough_electron_barriers_at_the_semiconductors_upper_and_lower_faces_from_the_field_in_its_middle_eV": [4.23, 4.39], "k_mesh": [4, 4, 1], "largest_force_eV_per_angstrom": 0.23, "relaxation_settled": true, "thickest_mixed_layer_angstrom": 0.0, "contact_atoms": 28, "contact_atoms_over_3.6_angstrom_from_the_semiconductors": 18, "structure_from_the_learned_potential": {"lattice_angstrom": [[7.553, 0.0, 0.0], [0.0, 7.553, 0.0], [1.528, -0.626, 31.826]], "species": ["Ca", "Ca", "Ca", "Ca", "Ag", "Ag", "Ca", "Ca", "Ca", "Ca", "Ca", "C", "C", "C", "C", "C", "C", "C", "C", "C", "C", "C", "C", "C", "C", "C", "C", "C", "C", "C", "C", "C", "C", "C", "C", "C", "C", "C", "C", "C", "C", "C", "C", "C", "C", "C", "C", "C", "C", "C", "C", "C", "C", "C", "C", "C", "C", "C", "C", "C", "C", "C", "C", "C", "C", "C", "C", "C", "C", "C", "C", "C", "C", "C", "C", "C", "C", "C", "C", "C", "C", "C", "C", "C", "C", "C", "C", "C", "C", "C", "C", "C", "C", "C", "C", "C", "C", "C", "C", "C", "C", "C", "C", "C", "C", "C", "C", "C", "C", "C", "C", "C", "C", "C", "C", "C", "C", "C", "C", "C", "C", "C", "C", "C", "C", "C", "C", "C", "C", "C", "C", "C", "C", "C", "C", "C", "C", "C", "C", "C", "C", "C", "C", "C", "C", "C", "C", "C", "C", "C", "C", "C", "C", "C", "C", "C", "C", "C", "C", "C", "C", "C", "C", "C", "C", "C", "C", "C", "C", "C", "C", "C", "C", "C", "C", "C", "C", "C", "C", "C", "C", "C", "C", "C", "C", "Ca", "Ca", "Ca", "Ca", "Ca", "Ag", "Ag", "Ca", "Ca", "Ca", "Ca", "Ca", "Ca", "Ag", "Ag", "Ag", "Ag"], "cartesian_positions_angstrom": [[1.378, 0.941, -12.241], [2.604, 4.762, -12.186], [6.263, 5.92, -12.126], [5.124, 2.12, -12.127], [0.199, 3.406, -11.129], [3.808, 7.228, -10.835], [1.14, 6.272, -9.025], [6.324, 3.935, -8.618], [6.048, 0.675, -8.541], [2.015, 2.362, -8.435], [3.986, 5.712, -8.071], [1.999, 4.904, -7.083], [7.229, 2.454, -7.067], [2.065, 0.068, -7.058], [0.4, 4.984, -7.044], [0.426, -0.003, -7.058], [5.412, 2.366, -7.062], [5.077, 3.64, -6.317], [5.094, 6.78, -6.303], [2.429, 6.322, -6.238], [0.103, 6.286, -6.243], [7.528, 3.74, -6.23], [0.015, 1.24, -6.227], [2.411, 3.808, -6.188], [2.448, 1.189, -6.171], [5.09, 1.061, -6.143], [3.769, 3.742, -5.466], [3.795, 6.363, -5.444], [6.302, 6.361, -5.422], [3.76, 1.241, -5.387], [6.268, 3.813, -5.363], [1.236, 3.694, -5.301], [1.252, 1.311, -5.297], [6.321, 1.194, -5.278], [1.265, 6.286, -5.271], [3.805, 5.043, -4.522], [6.272, 5.052, -4.493], [3.766, 2.505, -4.482], [3.752, 0.009, -4.448], [6.3, 2.517, -4.446], [1.25, 5.027, -4.42], [1.26, -0.002, -4.418], [6.331, 7.542, -4.415], [1.25, 2.51, -4.402], [0.0, 0.0, -3.561], [0.0, 2.518, -3.561], [0.0, 5.036, -3.561], [2.518, 0.0, -3.561], [2.518, 2.518, -3.561], [2.518, 5.036, -3.561], [5.036, 0.0, -3.561], [5.036, 2.518, -3.561], [5.036, 5.036, -3.561], [0.0, 1.259, -2.67], [0.0, 3.777, -2.67], [0.0, 6.294, -2.67], [2.518, 1.259, -2.67], [2.518, 3.777, -2.67], [2.518, 6.294, -2.67], [5.036, 1.259, -2.67], [5.036, 3.777, -2.67], [5.036, 6.294, -2.67], [1.259, 6.294, -1.78], [1.259, 1.259, -1.78], [1.259, 3.777, -1.78], [3.777, 6.294, -1.78], [3.777, 1.259, -1.78], [3.777, 3.777, -1.78], [6.294, 6.294, -1.78], [6.294, 1.259, -1.78], [6.294, 3.777, -1.78], [1.259, 7.553, -0.89], [1.259, 2.518, -0.89], [1.259, 5.036, -0.89], [3.777, 7.553, -0.89], [3.777, 2.518, -0.89], [3.777, 5.036, -0.89], [6.294, 7.553, -0.89], [6.294, 2.518, -0.89], [6.294, 5.036, -0.89], [2.518, 5.036, 0.0], [2.518, 0.0, 0.0], [2.518, 2.518, 0.0], [5.036, 5.036, 0.0], [5.036, 0.0, 0.0], [5.036, 2.518, 0.0], [7.553, 5.036, 0.0], [7.553, 0.0, 0.0], [7.553, 2.518, 0.0], [2.518, 6.294, 0.89], [2.518, 1.259, 0.89], [2.518, 3.777, 0.89], [5.036, 6.294, 0.89], [5.036, 1.259, 0.89], [5.036, 3.777, 0.89], [7.553, 6.294, 0.89], [7.553, 1.259, 0.89], [7.553, 3.777, 0.89], [3.777, 3.777, 1.78], [3.777, 6.294, 1.78], [3.777, 1.259, 1.78], [6.294, 3.777, 1.78], [6.294, 6.294, 1.78], [6.294, 1.259, 1.78], [1.259, 3.777, 1.78], [1.259, 6.294, 1.78], [1.259, 1.259, 1.78], [3.777, 5.036, 2.67], [3.777, 7.553, 2.67], [3.777, 2.518, 2.67], [6.294, 5.036, 2.67], [6.294, 7.553, 2.67], [6.294, 2.518, 2.67], [1.259, 5.036, 2.67], [1.259, 7.553, 2.67], [1.259, 2.518, 2.67], [5.036, 2.518, 3.561], [5.036, 5.036, 3.561], [5.036, 0.0, 3.561], [7.553, 2.518, 3.561], [7.553, 5.036, 3.561], [7.553, 0.0, 3.561], [2.518, 2.518, 3.561], [2.518, 5.036, 3.561], [2.518, 0.0, 3.561], [7.549, 1.255, 4.44], [2.516, 1.259, 4.442], [2.518, 3.78, 4.449], [-0.008, 3.786, 4.447], [5.03, 1.258, 4.442], [-0.005, 6.288, 4.457], [5.035, 3.78, 4.449], [2.515, 6.29, 4.452], [5.026, 6.291, 4.456], [1.26, 1.262, 5.31], [1.255, 3.79, 5.322], [6.281, 1.257, 5.323], [6.284, 3.787, 5.347], [3.777, 1.267, 5.343], [1.266, 6.291, 5.338], [6.272, 6.296, 5.347], [3.784, 3.795, 5.345], [3.775, 6.28, 5.36], [1.246, 2.528, 6.178], [1.274, 0.004, 6.195], [6.292, 2.514, 6.209], [6.273, 7.556, 6.222], [1.269, 5.034, 6.24], [3.766, 2.543, 6.22], [3.778, -0.007, 6.241], [6.272, 5.047, 6.261], [3.778, 5.026, 6.29], [0.009, 0.007, 7.044], [2.469, 2.531, 7.068], [7.556, 2.516, 7.063], [0.003, 5.05, 7.092], [2.51, 0.008, 7.111], [5.053, 2.512, 7.102], [5.032, 0.004, 7.161], [2.531, 5.016, 7.182], [5.009, 5.01, 7.221], [2.483, 1.332, 7.933], [7.546, 3.78, 7.927], [-0.003, 1.204, 7.937], [0.019, 6.382, 7.959], [2.523, 6.269, 8.035], [5.048, 1.277, 8.038], [2.5, 3.708, 8.092], [5.02, 3.691, 8.126], [5.034, 6.32, 8.138], [3.718, 1.465, 8.797], [6.355, 1.334, 8.811], [6.398, 6.273, 8.856], [1.236, 1.28, 8.869], [1.265, 6.33, 8.902], [6.385, 3.751, 8.913], [1.152, 3.771, 8.911], [3.704, 6.44, 8.975], [3.724, 3.288, 8.975], [0.866, 5.077, 9.713], [6.726, 2.44, 9.714], [1.594, 0.07, 9.721], [0.837, 2.498, 9.722], [3.345, 0.13, 9.737], [6.83, 5.165, 9.736], [4.701, 4.812, 10.61], [6.86, 0.214, 11.024], [2.916, 1.998, 11.145], [2.311, 6.266, 11.523], [7.515, 3.747, 11.638], [5.281, 6.571, 13.447], [1.598, 2.806, 13.952], [4.098, 4.165, 14.741], [6.65, 1.443, 14.929], [0.224, 5.378, 14.959], [2.949, 0.337, 14.994], [1.592, 2.835, 17.283], [5.359, 6.594, 17.324], [4.432, 1.888, 17.277], [2.549, 5.635, 17.263], [6.318, 3.788, 17.27], [0.629, -0.01, 17.315]]}, "structure_relaxed_in_r2scan": {"lattice_angstrom": [[7.553, 0.0, 0.0], [0.0, 7.553, 0.0], [1.263, -0.579, 32.0]], "species": ["Ca", "Ca", "Ca", "Ca", "Ag", "Ag", "Ca", "Ca", "Ca", "Ca", "Ca", "C", "C", "C", "C", "C", "C", "C", "C", "C", "C", "C", "C", "C", "C", "C", "C", "C", "C", "C", "C", "C", "C", "C", "C", "C", "C", "C", "C", "C", "C", "C", "C", "C", "C", "C", "C", "C", "C", "C", "C", "C", "C", "C", "C", "C", "C", "C", "C", "C", "C", "C", "C", "C", "C", "C", "C", "C", "C", "C", "C", "C", "C", "C", "C", "C", "C", "C", "C", "C", "C", "C", "C", "C", "C", "C", "C", "C", "C", "C", "C", "C", "C", "C", "C", "C", "C", "C", "C", "C", "C", "C", "C", "C", "C", "C", "C", "C", "C", "C", "C", "C", "C", "C", "C", "C", "C", "C", "C", "C", "C", "C", "C", "C", "C", "C", "C", "C", "C", "C", "C", "C", "C", "C", "C", "C", "C", "C", "C", "C", "C", "C", "C", "C", "C", "C", "C", "C", "C", "C", "C", "C", "C", "C", "C", "C", "C", "C", "C", "C", "C", "C", "C", "C", "C", "C", "C", "C", "C", "C", "C", "C", "C", "C", "C", "C", "C", "C", "C", "C", "C", "C", "C", "C", "C", "Ca", "Ca", "Ca", "Ca", "Ca", "Ag", "Ag", "Ca", "Ca", "Ca", "Ca", "Ca", "Ca", "Ag", "Ag", "Ag", "Ag"], "cartesian_positions_angstrom": [[1.584, 0.883, -12.334], [2.833, 4.702, -12.26], [6.465, 5.868, -12.241], [5.329, 2.034, -12.15], [0.391, 3.39, -11.334], [3.991, 7.118, -10.837], [1.215, 6.273, -9.011], [6.548, 3.778, -8.765], [5.967, 0.521, -8.424], [2.13, 2.207, -8.492], [4.104, 5.426, -8.031], [2.004, 4.905, -7.089], [7.301, 2.448, -7.072], [2.094, 0.052, -7.065], [0.371, 4.996, -7.075], [0.427, 0.003, -7.085], [5.358, 2.389, -7.04], [5.07, 3.62, -6.281], [5.086, 6.742, -6.311], [2.448, 6.323, -6.248], [0.106, 6.287, -6.246], [7.542, 3.745, -6.237], [0.027, 1.239, -6.221], [2.417, 3.812, -6.18], [2.461, 1.198, -6.167], [5.066, 1.076, -6.136], [3.765, 3.759, -5.436], [3.794, 6.357, -5.438], [6.317, 6.363, -5.427], [3.758, 1.242, -5.363], [6.283, 3.813, -5.365], [1.231, 3.698, -5.303], [1.255, 1.299, -5.294], [6.318, 1.209, -5.29], [1.27, 6.28, -5.276], [3.801, 5.051, -4.51], [6.276, 5.064, -4.494], [3.764, 2.514, -4.476], [3.753, 0.001, -4.447], [6.302, 2.514, -4.449], [1.255, 5.023, -4.423], [1.259, -0.002, -4.419], [6.326, 7.541, -4.424], [1.251, 2.507, -4.406], [0.0, 0.0, -3.561], [0.0, 2.518, -3.561], [0.0, 5.036, -3.561], [2.518, 0.0, -3.561], [2.518, 2.518, -3.561], [2.518, 5.036, -3.561], [5.036, 0.0, -3.561], [5.036, 2.518, -3.561], [5.036, 5.036, -3.561], [0.0, 1.259, -2.67], [0.0, 3.777, -2.67], [0.0, 6.294, -2.67], [2.518, 1.259, -2.67], [2.518, 3.777, -2.67], [2.518, 6.294, -2.67], [5.036, 1.259, -2.67], [5.036, 3.777, -2.67], [5.036, 6.294, -2.67], [1.259, 6.294, -1.78], [1.259, 1.259, -1.78], [1.259, 3.777, -1.78], [3.777, 6.294, -1.78], [3.777, 1.259, -1.78], [3.777, 3.777, -1.78], [6.294, 6.294, -1.78], [6.294, 1.259, -1.78], [6.294, 3.777, -1.78], [1.259, 7.553, -0.89], [1.259, 2.518, -0.89], [1.259, 5.036, -0.89], [3.777, 7.553, -0.89], [3.777, 2.518, -0.89], [3.777, 5.036, -0.89], [6.294, 7.553, -0.89], [6.294, 2.518, -0.89], [6.294, 5.036, -0.89], [2.518, 5.036, 0.0], [2.518, 0.0, 0.0], [2.518, 2.518, 0.0], [5.036, 5.036, 0.0], [5.036, 0.0, 0.0], [5.036, 2.518, 0.0], [7.553, 5.036, 0.0], [7.553, 0.0, 0.0], [7.553, 2.518, 0.0], [2.518, 6.294, 0.89], [2.518, 1.259, 0.89], [2.518, 3.777, 0.89], [5.036, 6.294, 0.89], [5.036, 1.259, 0.89], [5.036, 3.777, 0.89], [7.553, 6.294, 0.89], [7.553, 1.259, 0.89], [7.553, 3.777, 0.89], [3.777, 3.777, 1.78], [3.777, 6.294, 1.78], [3.777, 1.259, 1.78], [6.294, 3.777, 1.78], [6.294, 6.294, 1.78], [6.294, 1.259, 1.78], [1.259, 3.777, 1.78], [1.259, 6.294, 1.78], [1.259, 1.259, 1.78], [3.777, 5.036, 2.67], [3.777, 7.553, 2.67], [3.777, 2.518, 2.67], [6.294, 5.036, 2.67], [6.294, 7.553, 2.67], [6.294, 2.518, 2.67], [1.259, 5.036, 2.67], [1.259, 7.553, 2.67], [1.259, 2.518, 2.67], [5.036, 2.518, 3.561], [5.036, 5.036, 3.561], [5.036, 0.0, 3.561], [7.553, 2.518, 3.561], [7.553, 5.036, 3.561], [7.553, 0.0, 3.561], [2.518, 2.518, 3.561], [2.518, 5.036, 3.561], [2.518, 0.0, 3.561], [7.55, 1.257, 4.441], [2.521, 1.26, 4.448], [2.52, 3.78, 4.451], [-0.001, 3.784, 4.45], [5.032, 1.26, 4.452], [-0.003, 6.288, 4.455], [5.037, 3.781, 4.455], [2.523, 6.29, 4.456], [5.031, 6.289, 4.46], [1.26, 1.258, 5.318], [1.26, 3.784, 5.33], [6.289, 1.255, 5.331], [6.29, 3.786, 5.343], [3.779, 1.258, 5.349], [1.269, 6.287, 5.338], [6.279, 6.292, 5.35], [3.784, 3.783, 5.349], [3.779, 6.286, 5.366], [1.25, 2.523, 6.191], [1.266, -0.0, 6.201], [6.291, 2.517, 6.212], [6.291, 7.554, 6.226], [1.27, 5.026, 6.242], [3.776, 2.53, 6.232], [3.778, -0.003, 6.254], [6.279, 5.04, 6.262], [3.782, 5.018, 6.281], [0.014, 0.009, 7.064], [2.48, 2.536, 7.079], [7.554, 2.517, 7.07], [0.004, 5.045, 7.105], [2.503, 0.006, 7.112], [5.058, 2.518, 7.115], [5.046, 0.011, 7.152], [2.535, 4.994, 7.176], [5.012, 5.017, 7.214], [2.489, 1.319, 7.948], [7.551, 3.78, 7.948], [0.015, 1.215, 7.954], [0.032, 6.375, 7.975], [2.51, 6.245, 8.023], [5.051, 1.278, 8.04], [2.494, 3.7, 8.104], [5.03, 3.705, 8.123], [5.044, 6.324, 8.113], [3.735, 1.47, 8.811], [6.359, 1.327, 8.819], [6.398, 6.273, 8.866], [1.248, 1.275, 8.888], [1.276, 6.314, 8.909], [6.374, 3.742, 8.928], [1.161, 3.772, 8.925], [3.708, 6.492, 8.906], [3.738, 3.326, 8.994], [0.898, 5.069, 9.755], [6.718, 2.45, 9.732], [1.607, 0.055, 9.744], [0.855, 2.497, 9.758], [3.334, 0.108, 9.684], [6.82, 5.152, 9.757], [4.647, 4.954, 10.604], [6.836, 0.339, 11.091], [2.923, 2.078, 11.142], [2.11, 6.306, 11.679], [7.501, 3.748, 11.642], [5.222, 6.55, 13.473], [1.571, 2.855, 14.017], [4.057, 4.176, 14.898], [6.599, 1.435, 14.922], [0.162, 5.356, 15.06], [2.886, 0.349, 15.015], [1.518, 2.823, 17.353], [5.303, 6.61, 17.382], [4.359, 1.87, 17.339], [2.476, 5.642, 17.351], [6.254, 3.764, 17.359], [0.561, 0.006, 17.388]]}}], "notes_on_the_results": {"notes": ["the search could add or remove atoms at the chemical potentials given, as if from a reservoir, and the interface energy includes what that gained; had the two crystals been their only source, with pure elements left over, the same cells would give 3.78 J/m², or less if those elements reacted in turn"]}, "run_times": ["structure search with the learned potential PET-MAD (202 atoms): 1,140 s on 16 vCPUs (AMD EPYC).", "r²SCAN relaxation in our DFT code (202 atoms): 411 s on 16 vCPUs (Intel Xeon).", "r²SCAN single point in our DFT code (202 atoms): 541 s on 16 vCPUs (Intel Xeon)."]}